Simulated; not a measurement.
{"reaction": "[GaPh3]2 → 2 GaPh3", "what": "Splitting the dimer of triphenylgallium, in the gas", "ligands": {"Ph": "phenyl"}, "about": "Each species is calculated as one uncharged molecule in vacuum, in its lowest form found, whatever its form in a real solid, liquid or vapour. Molecules are chosen to fill series, and some have never been made.", "series": ["Splitting the dimer of MPh3, in the gas", "Splitting the dimer of GaZ3, in the gas"], "method": {"program": "The DFT code, in Gaussian basis sets, with all electrons and scalar relativity (X2C).", "structures": "Shapes, conformers and spins were searched with the learned potential OrbMol-v2. The lowest few of each spin were then relaxed in PBE0-D3(BJ), which also gave the harmonic vibrations. That used x2c-TZVPPall on C and H, and the energies' basis on other atoms.", "energies": "Single points on those structures, each with a search for lower electronic states, in x2c-TZVPPall (quadruple zeta from K on) with added diffuse functions, and with no counterpoise correction. Open shells are unrestricted, and so is a singlet where that lowers it. Each species has the spin that is lowest in ωB97M-V, which is the main method. ωB97M(2) is a double hybrid.", "thermal_terms": "An ideal gas at 1 bar, of rigid rotors with PBE0-D3(BJ)'s unscaled harmonic vibrations. The entropy of modes under about 100 cm⁻¹ is damped by Grimme's formula. Only one conformer counts, so entropies and free energies of floppy molecules are rough. All the methods share these terms, and the spin–orbit shift.", "charges_and_bond_orders": "Intrinsic charges and spin populations come from the DFT code's own form of intrinsic atomic orbitals, and bond orders are Wiberg–Mayer indices in similar orbitals.", "spin_orbit_coupling": "Only degenerate radicals' first-order lowering is counted, from their PBE0 orbitals, or for a free atom from the DFT code's built-in PBE atom."}, "check_against_measurements": "This reaction counts as unchecked, as the check had too few cases like it. On 20 measured enthalpies of splitting dimers (halides of Li, Na, K, Al, Ga, In, Sn and Fe, and Al2Me6), ωB97M-V is off by a mean of 5 kJ/mol (3.1%), and passes the marks that were set beforehand.", "check_of_the_search": "Of 139 random reactions that were searched again, with 2.5 times the effort and other random starts, 0 of 263 species and 2 of 32 saddles came out over 4 kJ/mol lower. The largest fall in a barrier was 41 kJ/mol (13%). The reaction enthalpies moved by a mean of 0.1 kJ/mol (0.04%). That leaves out 1 whose repeat hadn't ended.", "products_less_reactants": {"enthalpy_at_298_K_kJ_per_mol": {"ωB97M-V": 69.1, "PBE0-D3(BJ)": 66.7, "r²SCAN-D4": 61.4, "ωB97M(2)": 66.1}, "agreement": "The 4 values agree on its sign. They span 8 kJ/mol, or 11% of ωB97M-V's.", "its_parts_kJ_per_mol": {"ωB97M-V electronic energy": 75.2, "spin–orbit shift": 0.0, "PBE0-D3(BJ) zero-point energy": -3.8, "heating to 298 K": -2.3}, "PBE0-D3(BJ)_entropy_at_298_K_J_per_mol_K": 210, "ωB97M-V_Gibbs_energy_at_1_bar_kJ_per_mol": {"298 K": 7, "500 K": -39, "700 K": -85}, "D3(BJ)_dispersion's_part_of_PBE0's_value_kJ_per_mol": 79.8}, "ceilings_on_the_rate": {"method": "A rough ceiling, as no path was searched: the equilibrium constant, times the rate at which the two products would rejoin if every collision of hard spheres 5 Å across did so, and at most kT/h. A barrier to rejoining, a change of spin or the need to line up makes the real rate lower, perhaps by powers of ten. It's the forward rate alone, in the high-pressure limit, so a small molecule at a reactor's pressure can be far slower, and a surface far faster. The rates aren't checked against measurements, and an error of 10 kJ/mol changes one 8-fold at 300 °C. The methods share their entropies, whose error can be tenfold too, and isn't in the spread.", "200 °C": {"log10_of_the_rate_per_s": {"ωB97M-V": 12.9, "PBE0-D3(BJ)": 13.0, "r²SCAN-D4": 13.0, "ωB97M(2)": 13.0}, "spread_across_methods_in_powers_of_ten": 0.1, "at the cap that kT/h sets": ["PBE0-D3(BJ)", "r²SCAN-D4", "ωB97M(2)"], "in_ωB97M-V": {"set_by": "the products' parting", "ΔH_kJ_per_mol": 66, "log10_of_the_prefactor_of_exp(−ΔH/RT)_per_s": 20.2}}, "300 °C": "In every method it's at the cap that kT/h sets, 10^13.1 per s, so the energies don't limit it.", "400 °C": "In every method it's at the cap that kT/h sets, 10^13.1 per s, so the energies don't limit it."}, "species": [{"species": "[GaPh3]2", "name": "triphenylgallium dimer", "formula": "C36H30Ga2", "spin": "singlet", "starts_relaxed": {"by the learned potential": 72, "by DFT, until clearly higher": 3}, "in_PBE0-D3(BJ)": {"bonds_to_the_centre": [{"ligand": "Ph", "count": 6, "distances_Å": {"Ga–C": 1.946}, "bond_order": 0.88, "relaxed_force_constant_N_per_m": 244, "ligand's_intrinsic_charge_e": -0.25}], "angles_degrees": {"C–Ga–C": [120]}, "distance_between_the_centres_Å": 3.821, "bond_order_between_the_centres": 0.0, "centre's_charge_e": {"intrinsic": 0.76, "Bader": 1.32}, "dipole_moment_D": 0.0, "highest_filled_level_eV": -7.04, "orbital_gap_eV": 5.0, "zero_point_energy_kJ_per_mol": 1434.0, "entropy_at_298_K_J_per_mol_K": 861, "strongest_harmonic_infrared_bands_[cm⁻¹,km/mol]": [[330, 164], [725, 255], [755, 148], [1119, 195], [3208, 125]], "atoms_Å": "Ga 0.000 0.000 0.000; C 1.632 1.036 2.189; C 2.442 1.958 2.837; C 2.639 3.215 2.285; C 2.026 3.548 1.085; C 1.229 2.618 0.436; C 1.016 1.345 0.973; H 1.505 0.053 2.629; H 2.924 1.689 3.769; H 3.271 3.937 2.790; H 2.178 4.530 0.652; H 0.773 2.888 -0.511; C 4.331 -1.404 2.292; C 4.346 -1.376 3.679; C 3.340 -2.011 4.394; C 2.331 -2.682 3.720; C 2.328 -2.718 2.333; C 3.324 -2.075 1.592; H 5.114 -0.886 1.749; H 5.137 -0.851 4.202; H 3.344 -1.982 5.478; H 1.538 -3.172 4.272; H 1.520 -3.234 1.826; C -0.918 -2.753 0.321; C -1.362 -3.866 1.022; C -1.670 -3.758 2.370; C -1.532 -2.537 3.015; C -1.076 -1.432 2.313; C -0.760 -1.517 0.954; H -0.667 -2.864 -0.728; H -1.460 -4.818 0.514; H -2.017 -4.626 2.919; H -1.773 -2.449 4.068; H -0.956 -0.490 2.837; Ga 3.233 -2.007 -0.351; C 1.999 -4.624 -0.784; C 1.199 -5.553 -1.432; C 0.586 -5.220 -2.632; C 0.787 -3.964 -3.186; C 1.599 -3.043 -2.539; C 2.215 -3.352 -1.323; H 2.455 -4.894 0.163; H 1.046 -6.534 -0.998; H -0.048 -5.940 -3.136; H 0.305 -3.694 -4.118; H 1.728 -2.061 -2.981; C -1.094 -0.603 -2.645; C -1.107 -0.631 -4.031; C -0.101 0.005 -4.745; C 0.907 0.678 -4.070; C 0.907 0.714 -2.683; C -0.089 0.069 -1.943; H -1.877 -1.122 -2.102; H -1.897 -1.156 -4.556; H -0.103 -0.024 -5.829; H 1.700 1.169 -4.621; H 1.714 1.230 -2.174; C 4.309 -0.574 -2.663; C 4.765 0.531 -3.365; C 4.902 1.753 -2.720; C 4.594 1.860 -1.372; C 4.151 0.747 -0.671; C 3.993 -0.489 -1.304; H 4.189 -1.516 -3.188; H 5.006 0.444 -4.418; H 5.248 2.621 -3.269; H 4.691 2.812 -0.863; H 3.900 0.858 0.378"}}, {"species": "GaPh3", "name": "triphenylgallium", "formula": "C18H15Ga", "spin": "singlet", "starts_relaxed": {"by the learned potential": 32, "by DFT, until clearly higher": 1}, "in_PBE0-D3(BJ)": {"bonds_to_the_centre": [{"ligand": "Ph", "count": 3, "distances_Å": {"Ga–C": 1.947}, "bond_order": 0.88, "relaxed_force_constant_N_per_m": 244, "ligand's_intrinsic_charge_e": -0.27}], "angles_degrees": {"C–Ga–C": [120]}, "centre's_charge_e": {"intrinsic": 0.79, "Bader": 1.34}, "dipole_moment_D": 0.01, "highest_filled_level_eV": -7.22, "orbital_gap_eV": 5.64, "zero_point_energy_kJ_per_mol": 715.1, "entropy_at_298_K_J_per_mol_K": 535, "strongest_harmonic_infrared_bands_[cm⁻¹,km/mol]": [[328, 111], [723, 120], [1120, 127], [3196, 80], [3208, 77]], "atoms_Å": "Ga 0.000 0.000 0.000; C 2.624 -1.220 0.428; C 3.894 -1.336 0.975; C 4.341 -0.396 1.892; C 3.517 0.659 2.257; C 2.252 0.775 1.699; C 1.779 -0.162 0.776; H 2.289 -1.967 -0.285; H 4.536 -2.160 0.687; H 5.331 -0.486 2.323; H 3.862 1.393 2.976; H 1.623 1.608 1.993; C -1.900 -1.502 -1.642; C -2.554 -2.632 -2.108; C -2.250 -3.877 -1.577; C -1.286 -3.987 -0.585; C -0.628 -2.854 -0.130; C -0.923 -1.588 -0.645; H -2.152 -0.536 -2.067; H -3.305 -2.543 -2.885; H -2.763 -4.761 -1.936; H -1.047 -4.958 -0.167; H 0.126 -2.960 0.644; C -0.091 2.918 -0.184; C -0.694 4.164 -0.287; C -2.077 4.261 -0.331; C -2.853 3.112 -0.277; C -2.243 1.870 -0.184; C -0.851 1.746 -0.133; H 0.992 2.861 -0.147; H -0.086 5.059 -0.330; H -2.551 5.233 -0.408; H -3.934 3.185 -0.310; H -2.865 0.981 -0.147"}}], "notes_on_the_results": {"remarks": ["The lowest dimer found is a loose pair, with no bonded bridge."]}, "run_times": ["search over shapes, conformers and spins, with the learned potential OrbMol-v2, 2 runs (34 to 68 atoms): 244 to 2,433 s each on 4 vCPUs (AMD EPYC).", "PBE0-D3(BJ) relaxations and vibrations, in the DFT code (68 atoms): 144 s on one H200.", "single points in four functionals, with PBE0's charges and bond orders, in the DFT code (68 atoms): 59 s on one H200.", "PBE0-D3(BJ) relaxations and vibrations, in the DFT code (34 atoms): 409 s on 16 vCPUs (AMD EPYC).", "single points in four functionals, with PBE0's charges and bond orders, in the DFT code (34 atoms): 283 s on 16 vCPUs (AMD EPYC)."]}